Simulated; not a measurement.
{"formula": "Cs2RbTlBi2", "space_group": "Ibam", "property": "spin–orbit splittings at the band edges", "method": {"name": "r²SCAN with spin–orbit coupling", "program": "dft", "known_error": "In our tests on 11 semiconductors with no atom heavier than tellurium, r²SCAN's split-off energies were typically 5% under the measured ones (in Carrier and Wei, arXiv:cond-mat/0403409), while its gaps are usually too narrow, and its spin splittings have had only one test against measurement (Sakano et al., arXiv:1205.3005)."}, "notes": ["The bands, and so the gap, were made self-consistent with spin–orbit coupling, with no atom moved.", "The crystal has an inversion, which with time reversal keeps every level twofold, so no band's spins are split.", "Coordinates of k are in the reciprocal axes of the conventional cell.", "The remaining notes are on the crystal's structure and ground state.", "Without spin–orbit coupling, the gap in r²SCAN+rVV10 of a compound of Pb, Bi or Po can be far wider than the real one, as it is in PbTe and Bi₂Te₃.", "With spin–orbit coupling a gap in r²SCAN+rVV10 is usually too narrow, so it needn't be nearer the real one than the gap without."], "caution": "Some of these results are doubtful; see the notes after them.", "structure": {"cell": {"a": 8.48, "b": 16.813, "c": 7.89}, "sites": [["Cs", "8j", 0.2354, 0.3333, 0], ["Rb", "4a", 0, 0, 0.25], ["Tl", "4b", 0.5, 0, 0.25], ["Bi", "8j", 0.1948, 0.6004, 0]], "relaxed_in": "r²SCAN+rVV10", "starting_structure": "a calculated one from the Alexandria database"}, "values": {"r²SCAN_gap_without_the_coupling_eV": 0.42, "r²SCAN_gap_with_the_coupling_eV": 0.06, "valence_top_at": "near k = (0, 0.96, 0)", "conduction_bottom_at": "Γ", "valence_spin_splitting_meV": 0, "valence_spin_splitting_coefficient_α_eV_Å": 0, "conduction_spin_splitting_meV": 0, "conduction_spin_splitting_coefficient_α_eV_Å": 0}, "ground_state": {"method": "r²SCAN+rVV10", "program": "dft", "energy_above_hull_meV_per_atom": 18, "magnetic_order": "none"}, "notes_on_the_results": {"notes": ["In so narrow a gap the coupling may have inverted the bands, which this calculation doesn't check.", "Without the coupling, neither edge is a threefold level that lies clear of the other bands, so no split-off energy is given.", "The remaining notes are on the crystal's structure and ground state.", "Spin–orbit coupling takes the ground state's density of states at the Fermi level from 0.00 to 0.03 per eV per atom."]}, "run_times": {"this_property": ["r²SCAN single point, 2 runs (12 atoms): 12 s (16 k-points) and 24 s (75 k-points) on 4 vCPUs (Intel Xeon).", "r²SCAN single point with band energies (12 atoms, 48 k-points, bands at 63 k-points): 14 s on 16 vCPUs (Intel Xeon).", "r²SCAN single point with band energies (12 atoms, 48 k-points, bands at 11 k-points): 30 s on 4 vCPUs (Intel Xeon).", "r²SCAN+SOC single point with band energies (12 atoms, 32 k-points, with a search for the band edges over many further k-points): 61 s on 16 vCPUs (Intel Xeon).", "Together these used 24 vCPU-minutes."]}}